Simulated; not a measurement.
{"formula": "Ga2SnGeS6", "space_group": "Fdd2", "property": "orbital make-up of the electronic states", "method": {"name": "r²SCAN+rVV10, with Löwdin's projections of the states", "program": "our DFT code", "known_error": "In our tests on 61 crystals, our DFT code and VASP agreed within 0.05 eV on a centre and 1 point on a share nine times in ten, but another choice of orbitals often changes a share by 10 to 60% of itself, and typically moves a centre by 0.1 eV, or by 0.3 for an early metal's d and 0.7 for a metal's p."}, "notes": ["Our DFT code projects the states on free atoms' orbitals, made orthogonal by Löwdin's method, and our own script averages over energy, so counts and shares are approximate.", "A shell's centre is the mean energy of the middle 80% of its filled states, over all its element's atoms, and its marks are the means around their 10% and 90% points. Its count includes its share of the bonds, so a formally empty shell has one too.", "Energies are from the valence-band top, and states are counted down to −17 eV. A shell may have gaps between its marks, so its centre is a mean and needn't be a level. Weight in a distant band can pull a mark far out, and the centre too.", "The shares of the highest filled and the lowest empty state are means over any states that are degenerate with them. Those within 0.3 eV can differ, since a flatter band nearby can outweigh that state.", "The rest of the states lies in shells that aren't named, such as most elements' outer s, or in no orbital, as between the atoms.", "These states are calculated without spin–orbit coupling, which would split Sn 5p.", "The remaining notes are on the crystal's structure and ground state.", "The gap in r²SCAN+rVV10 is typically 20 to 30% too narrow, by our tests."], "values": {"filled_shells": {"Ga 4s": {"electrons_per_atom": 0.9, "centre_eV": -7.7, "lower_mark_eV": -13.6, "upper_mark_eV": -4.0}, "Ga 4p": {"electrons_per_atom": 1.7, "centre_eV": null, "lower_mark_eV": null, "upper_mark_eV": -1.7}, "Sn 5s": {"electrons_per_atom": 1.9, "centre_eV": -5.09, "lower_mark_eV": -7.2, "upper_mark_eV": -0.5}, "Sn 5p": {"electrons_per_atom": 1.4, "centre_eV": null, "lower_mark_eV": null, "upper_mark_eV": -1.1}, "Ge 4s": {"electrons_per_atom": 1.2, "centre_eV": -10.32, "lower_mark_eV": -15.0, "upper_mark_eV": -6.9}, "Ge 4p": {"electrons_per_atom": 2.1, "centre_eV": null, "lower_mark_eV": null, "upper_mark_eV": -3.0}, "S 3p": {"electrons_per_atom": 4.5, "centre_eV": -2.59, "lower_mark_eV": -5.9, "upper_mark_eV": -0.7}}, "shares_within_0.3_eV_of_the_valence_band_top_percent": {"S 3p": 83, "Sn 5s": 11, "Sn 5p": 3, "Ga 4p": 1, "the rest": 2}, "shares_within_0.3_eV_of_the_conduction_band_bottom_percent": {"S 3p": 36, "Ge 4s": 27, "Ge 4p": 17, "Sn 5p": 2, "Ga 4p": 1, "Ga 4s": 1, "the rest": 16}, "shares_of_the_highest_filled_state_percent": {"S 3p": 95, "Ga 4p": 1, "the rest": 3}, "shares_of_the_lowest_empty_state_percent": {"S 3p": 34, "Ge 4s": 27, "Ge 4p": 21, "Ga 4p": 1, "the rest": 17}}, "structure": {"cell": {"a": 7.167, "b": 45.27, "c": 11.646}, "sites": [["Ga", "16b", 0.0075, 0.1844, 0], ["Ga", "16b", 0.0268, 0.1336, 0.2306], ["Sn", "16b", 0.04, 0.3256, 0.0976], ["Ge", "8a", 0, 0, 0.3129], ["Ge", "8a", 0, 0, 0.8022], ["S", "16b", -0.0021, 0.0397, 0.2031], ["S", "16b", 0.0135, 0.3695, 0.924], ["S", "16b", -0.0049, 0.1441, 0.8933], ["S", "16b", 0.0074, 0.2544, 0.1773], ["S", "16b", 0.0172, 0.0392, 0.6861], ["S", "16b", 0.0923, 0.1809, 0.1857]], "relaxed_in": "r²SCAN+rVV10", "starting_structure": "a calculated one from the Materials Project"}, "ground_state": {"method": "r²SCAN+rVV10", "program": "our DFT code", "energy_above_hull_meV_per_atom": 48, "magnetic_order": "none"}, "notes_on_the_results": {"notes": ["Part of Ga 4p lies far down, among the s bands, which pull its lower mark down to −13.1 eV, and can pull its centre too, which comes out at −6.30 eV, so neither is given as a value.", "Part of Sn 5p lies far down, among the s bands, which pull its lower mark down to −11.0 eV, and can pull its centre too, which comes out at −3.30 eV, so neither is given as a value.", "Part of Ge 4p lies far down, among the s bands, which pull its lower mark down to −13.4 eV, and can pull its centre too, which comes out at −6.62 eV, so neither is given as a value."]}, "run_times": {"this_property": ["Our DFT code, r²SCAN+rVV10 single point with density of states (40 atoms, 4×4×4 k-mesh, 9×9×9 k-mesh for the density of states): 11 min on 16 vCPUs (AMD EPYC)."]}}